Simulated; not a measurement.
{"material": "amorphous Ta₀.₉La₀.₁O₂.₄ on Si", "family": "amorphous insulators on silicon, germanium and other cubic channels", "design": {"channel": "Si", "host": "Ta", "guest": "La", "share": 0.1, "nitrogen": 0}, "what": "one periodic stack of amorphous Ta₀.₉La₀.₁O₂.₄ and Si(001), with two interfaces", "formula": "La3Ta27O88Si88", "method": "A stack is periodic, with two abrupt interfaces on Si(001), and has no native oxide, interlayer, hydrogen or fixed charge. The insulator has just enough extra anions to take the electrons of the faces' cut bonds. The insulator was melted and quenched between the faces by the learned potential PET-MAD, with every mass set to 25 u, under restraints that keep the channel whole, its back bonds free of anions, the anions apart and the film unpolarised. Then r²SCAN relaxed it for up to about eight steps at one k-point, with the channel's inner planes held, and lined up the two sides by the potentials at their atoms. The insulator's edges are medians over 6 cells of the glass alone, which PET-MAD quenched and r²SCAN relaxed. They are from PBE0 with 1/ε∞ of exact exchange, in one snapshot of PET-MAD's zero-point and 300 K vibrations. The channel's edges are HSE06's at r²SCAN's lattice, with the valence edge raised as spin–orbit coupling raises r²SCAN's. The code is our DFT code, but for the channel's lattice and spin–orbit shift and the glass's ε∞, which are VASP's.", "check_against_measurements": {"summary": "This method failed its check, against internal photoemission from one group on 12 channels and photoemission from seven groups on silicon. Between channels, a change in the insulator's conduction edge over the channel's valence edge was 0.68 eV off (root mean square), where 0.5 was allowed and predicting no change gives 0.70. A change of insulator was 0.69 eV off for electrons, against 0.64, and 0.87 for holes, against 0.92. Without silica, both were about twice as far off as predicting no change. Against internal photoemission, the conduction edges of insulators other than silica lay 0.5 eV too low on silicon, on average, and 0.5 eV too high on germanium. Barriers for holes were 0.7 eV too high on average, and Al₂O₃'s and HfO₂'s on silicon 0.9 to 2.3 eV too high. Nine of the alloy channels weren't compared, SiGe among them. The channel's gap, which the barrier for electrons subtracts, is unchecked, as are the density, the permittivity and the bonds.", "properties": {}}, "caveats": ["The potential feels no long-range field, and it sets where the ions near the interface end up, and so the interface's dipole. Melting eight pairs again in r²SCAN moved their mean barriers by up to 0.7 eV, and the standard errors leave that out.", "A stack has a gap if r²SCAN gives it over 0.3 eV at its one k-point. The others are averaged in, and the mean is unsound if they are the majority.", "By our own rule, a cell is partly crystallised if its cations' strongest Bragg peak is over half a perfect crystal's. Glassy ones have 0.15 to 0.4 of it, and some lie between.", "The hybrid's gaps of these glasses can miss those of real films by about 2 eV either way. Silica's is 9.9 eV against a measured 8.9 (Afanas'ev and Stesmans, 2000)."], "against_photoemission": "This very pair wasn't compared. In the check's Ta₂O₅ on Si, the barrier for holes is 0.53 eV above one group's measured value. This design may miss by another amount.", "this_stack": {"electron_barrier_ev": 0.448, "hole_barrier_ev": 4.01, "r2scan_gap_at_one_k_point_ev": 0.785}, "mean_of_all_stacks": {"electron_barrier_ev": 0.774, "hole_barrier_ev": 3.682, "percent_with_a_gap": 90.0}, "partly_crystallised": false, "strongest_bragg_peak_of_the_cations": 0.215, "mean_atom_of_the_channel_faces": {"bonds_to_insulator_anions": 2.0, "bonds_to_insulator_cations": 0.0, "bonds_along_the_face": 0.0, "share_with_under_four_bonds": 0.0}, "largest_force_left_ev_angstrom": 0.117, "quench_ps": 13.8, "structure_from_learned_potential": {"lattice_angstrom": [[10.88, 0.0, 0.0], [0.0, 10.88, 0.0], [0.0, 0.0, 31.076]], "sites_fractional": [["Si", 0.0099, 0.0443, 0.4447], ["Si", 0.2441, 0.2196, 0.439], ["Si", 0.9661, 0.4688, 0.4422], ["Si", 0.2536, 0.7759, 0.4357], ["Si", 0.4769, 0.9608, 0.4372], ["Si", 0.7363, 0.2875, 0.4411], ["Si", 0.529, 0.5396, 0.4359], ["Si", 0.7571, 0.7195, 0.437], ["Si", 0.1262, 0.3703, 0.3999], ["Si", 0.3768, 0.1121, 0.3932], ["Si", 0.1115, 0.8898, 0.3963], ["Si", 0.3723, 0.6348, 0.3948], ["Si", 0.6188, 0.3896, 0.3903], ["Si", 0.8605, 0.1376, 0.3996], ["Si", 0.6341, 0.8656, 0.3965], ["Si", 0.8804, 0.6095, 0.3909], ["Si", 0.9973, 0.2509, 0.353], ["Si", 0.2453, 0.9976, 0.3495], ["Si", 0.0005, 0.7511, 0.3516], ["Si", 0.2484, 0.4989, 0.3532], ["Si", 0.4977, 0.2487, 0.351], ["Si", 0.7505, 0.0017, 0.3529], ["Si", 0.5027, 0.7514, 0.3502], ["Si", 0.7505, 0.4991, 0.3468], ["Si", 0.125, 0.125, 0.3063], ["Si", 0.375, 0.375, 0.3063], ["Si", 0.125, 0.625, 0.3063], ["Si", 0.375, 0.875, 0.3063], ["Si", 0.625, 0.125, 0.3063], ["Si", 0.875, 0.375, 0.3063], ["Si", 0.625, 0.625, 0.3063], ["Si", 0.875, 0.875, 0.3063], ["Si", 0.0, 0.0, 0.2626], ["Si", 0.25, 0.25, 0.2626], ["Si", 0.0, 0.5, 0.2626], ["Si", 0.25, 0.75, 0.2626], ["Si", 0.5, 0.0, 0.2626], ["Si", 0.75, 0.25, 0.2626], ["Si", 0.5, 0.5, 0.2626], ["Si", 0.75, 0.75, 0.2626], ["Si", 0.125, 0.375, 0.2188], ["Si", 0.375, 0.125, 0.2188], ["Si", 0.125, 0.875, 0.2188], ["Si", 0.375, 0.625, 0.2188], ["Si", 0.625, 0.375, 0.2188], ["Si", 0.875, 0.125, 0.2188], ["Si", 0.625, 0.875, 0.2188], ["Si", 0.875, 0.625, 0.2188], ["Si", 0.0, 0.25, 0.1751], ["Si", 0.25, 0.0, 0.1751], ["Si", 0.0, 0.75, 0.1751], ["Si", 0.25, 0.5, 0.1751], ["Si", 0.5, 0.25, 0.1751], ["Si", 0.75, 0.0, 0.1751], ["Si", 0.5, 0.75, 0.1751], ["Si", 0.75, 0.5, 0.1751], ["Si", 0.125, 0.125, 0.1313], ["Si", 0.375, 0.375, 0.1313], ["Si", 0.125, 0.625, 0.1313], ["Si", 0.375, 0.875, 0.1313], ["Si", 0.625, 0.125, 0.1313], ["Si", 0.875, 0.375, 0.1313], ["Si", 0.625, 0.625, 0.1313], ["Si", 0.875, 0.875, 0.1313], ["Si", 0.994, 0.0003, 0.0867], ["Si", 0.2525, 0.249, 0.0877], ["Si", 0.0003, 0.4964, 0.088], ["Si", 0.2439, 0.756, 0.0878], ["Si", 0.5012, 0.997, 0.0869], ["Si", 0.7514, 0.251, 0.0863], ["Si", 0.5011, 0.4969, 0.0875], ["Si", 0.7515, 0.7525, 0.0878], ["Si", 0.1282, 0.3739, 0.0444], ["Si", 0.3719, 0.1186, 0.0439], ["Si", 0.108, 0.8691, 0.0422], ["Si", 0.373, 0.6284, 0.0482], ["Si", 0.6264, 0.3734, 0.0418], ["Si", 0.8755, 0.1274, 0.0409], ["Si", 0.6297, 0.8752, 0.0422], ["Si", 0.8722, 0.6209, 0.0463], ["Si", 0.0265, 0.2327, 0.9994], ["Si", 0.2182, 0.0144, 0.0033], ["Si", 0.0089, 0.7117, 0.9977], ["Si", 0.2354, 0.5227, 0.0045], ["Si", 0.5168, 0.2251, 0.0017], ["Si", 0.7291, 0.0231, 0.9972], ["Si", 0.5159, 0.7272, 0.0045], ["Si", 0.7307, 0.5253, 0.0003], ["Ta", 0.392, 0.388, 0.9162], ["Ta", 0.7867, 0.9597, 0.7304], ["O", 0.771, 0.9898, 0.947], ["Ta", 0.9056, 0.9403, 0.5448], ["O", 0.5001, 0.1702, 0.5448], ["O", 0.447, 0.7595, 0.8767], ["O", 0.9314, 0.4868, 0.5933], ["O", 0.7696, 0.6627, 0.6491], ["O", 0.2644, 0.1387, 0.6334], ["O", 0.086, 0.2205, 0.5801], ["O", 0.9906, 0.6851, 0.7751], ["O", 0.4692, 0.4679, 0.4761], ["O", 0.8009, 0.8531, 0.7795], ["O", 0.5191, 0.2564, 0.7127], ["O", 0.2588, 0.4497, 0.8787], ["O", 0.693, 0.6819, 0.9187], ["Ta", 0.0739, 0.1343, 0.7395], ["O", 0.8693, 0.749, 0.4713], ["O", 0.5644, 0.4272, 0.554], ["O", 0.17, 0.7535, 0.7116], ["La", 0.2369, 0.3363, 0.8108], ["O", 0.2347, 0.7019, 0.9137], ["O", 0.0579, 0.9006, 0.8038], ["O", 0.0301, 0.5067, 0.9145], ["O", 0.55, 0.55, 0.6369], ["O", 0.2251, 0.9127, 0.871], ["O", 0.0086, 0.5302, 0.4882], ["O", 0.5074, 0.7998, 0.6458], ["O", 0.513, 0.4773, 0.8967], ["O", 0.8864, 0.9401, 0.8612], ["Ta", 0.6068, 0.6769, 0.67], ["O", 0.1823, 0.1013, 0.7868], ["Ta", 0.1538, 0.6551, 0.7652], ["O", 0.9843, 0.29, 0.9538], ["O", 0.1349, 0.0061, 0.7027], ["Ta", 0.5584, 0.0086, 0.5421], ["O", 0.8063, 0.5051, 0.9558], ["O", 0.397, 0.9975, 0.8174], ["O", 0.1719, 0.7187, 0.4747], ["O", 0.18, 0.5105, 0.7316], ["O", 0.3431, 0.5997, 0.587], ["Ta", 0.0788, 0.8535, 0.6759], ["O", 0.7176, 0.0525, 0.6822], ["O", 0.165, 0.4218, 0.6404], ["O", 0.8386, 0.4619, 0.8748], ["O", 0.9179, 0.8815, 0.6954], ["O", 0.641, 0.6308, 0.4535], ["O", 0.258, 0.9395, 0.9608], ["La", 0.2589, 0.7949, 0.5706], ["O", 0.0795, 0.8717, 0.5289], ["O", 0.4514, 0.7837, 0.9619], ["O", 0.6323, 0.135, 0.8639], ["O", 0.951, 0.0222, 0.5959], ["O", 0.937, 0.0202, 0.49], ["O", 0.5883, 0.0172, 0.6067], ["Ta", 0.5571, 0.5226, 0.7771], ["O", 0.6507, 0.9027, 0.8673], ["O", 0.3071, 0.4719, 0.9624], ["Ta", 0.0911, 0.1141, 0.6235], ["O", 0.8522, 0.1856, 0.889], ["Ta", 0.1073, 0.3887, 0.6937], ["O", 0.6609, 0.3799, 0.7791], ["O", 0.1271, 0.6203, 0.9916], ["O", 0.5439, 0.0076, 0.4805], ["O", 0.4366, 0.8954, 0.5516], ["O", 0.1072, 0.6392, 0.5551], ["O", 0.6319, 0.2717, 0.4791], ["O", 0.6628, 0.8389, 0.7036], ["O", 0.0576, 0.3036, 0.7524], ["O", 0.9546, 0.48, 0.6868], ["O", 0.2667, 0.7779, 0.7888], ["O", 0.1497, 0.9263, 0.6248], ["O", 0.4595, 0.2155, 0.8009], ["O", 0.6765, 0.0755, 0.7648], ["Ta", 0.5783, 0.9642, 0.6616], ["O", 0.0099, 0.6954, 0.8656], ["Ta", 0.9442, 0.3356, 0.8957], ["O", 0.0424, 0.2111, 0.6745], ["O", 0.5895, 0.6446, 0.8158], ["Ta", 0.2305, 0.9335, 0.8133], ["Ta", 0.0171, 0.7087, 0.51], ["O", 0.4034, 0.4716, 0.7847], ["Ta", 0.767, 0.0331, 0.8882], ["O", 0.1272, 0.1258, 0.988], ["La", 0.127, 0.427, 0.5598], ["Ta", 0.922, 0.5835, 0.6394], ["Ta", 0.4423, 0.4637, 0.5939], ["Ta", 0.1494, 0.5893, 0.8813], ["O", 0.1687, 0.5631, 0.8183], ["O", 0.1295, 0.1323, 0.4564], ["O", 0.6207, 0.1232, 0.9888], ["Ta", 0.4781, 0.3197, 0.5109], ["O", 0.6128, 0.6172, 0.9942], ["O", 0.5669, 0.6004, 0.7235], ["O", 0.3643, 0.8683, 0.4531], ["O", 0.3403, 0.3694, 0.5535], ["O", 0.9388, 0.7232, 0.9511], ["O", 0.8562, 0.3717, 0.4563], ["Ta", 0.3742, 0.2103, 0.6731], ["Ta", 0.5892, 0.2229, 0.7644], ["O", 0.4252, 0.3366, 0.6377], ["O", 0.3663, 0.2413, 0.8758], ["Ta", 0.9203, 0.8025, 0.8206], ["O", 0.9191, 0.0734, 0.749], ["O", 0.0385, 0.7084, 0.6393], ["Ta", 0.6155, 0.7372, 0.8692], ["O", 0.4648, 0.2745, 0.9564], ["O", 0.4445, 0.0468, 0.6846], ["O", 0.0612, 0.3082, 0.8559], ["O", 0.7965, 0.6992, 0.8507], ["O", 0.4365, 0.9991, 0.9051], ["Ta", 0.8595, 0.616, 0.9074], ["O", 0.2552, 0.2654, 0.7117], ["Ta", 0.4634, 0.1048, 0.8595], ["O", 0.3373, 0.2577, 0.4778], ["O", 0.89, 0.7699, 0.5536], ["O", 0.7334, 0.97, 0.5409], ["Ta", 0.3432, 0.8468, 0.9184]]}, "structure_after_r2scan": {"lattice_angstrom": [[10.88, 0.0, 0.0], [0.0, 10.88, 0.0], [0.0, 0.0, 31.076]], "sites_fractional": [["Si", 0.0134, 0.0469, 0.4436], ["Si", 0.2467, 0.2205, 0.4373], ["Si", 0.9687, 0.4686, 0.4393], ["Si", 0.2582, 0.7785, 0.4355], ["Si", 0.4806, 0.9624, 0.436], ["Si", 0.7392, 0.2898, 0.4386], ["Si", 0.531, 0.542, 0.4338], ["Si", 0.7587, 0.7186, 0.4356], ["Si", 0.129, 0.371, 0.3989], ["Si", 0.3792, 0.1123, 0.3926], ["Si", 0.1129, 0.8908, 0.3971], ["Si", 0.3732, 0.6366, 0.3944], ["Si", 0.6195, 0.3911, 0.3891], ["Si", 0.8621, 0.1378, 0.3993], ["Si", 0.6365, 0.8665, 0.3962], ["Si", 0.8822, 0.6107, 0.3897], ["Si", 0.9982, 0.2513, 0.3525], ["Si", 0.246, 0.9978, 0.3493], ["Si", 0.0025, 0.7527, 0.3511], ["Si", 0.2499, 0.5004, 0.3525], ["Si", 0.4985, 0.2493, 0.3503], ["Si", 0.7518, 0.0024, 0.3524], ["Si", 0.5041, 0.7524, 0.3499], ["Si", 0.7516, 0.5001, 0.346], ["Si", 0.125, 0.125, 0.3063], ["Si", 0.375, 0.375, 0.3063], ["Si", 0.125, 0.625, 0.3063], ["Si", 0.375, 0.875, 0.3063], ["Si", 0.625, 0.125, 0.3063], ["Si", 0.875, 0.375, 0.3063], ["Si", 0.625, 0.625, 0.3063], ["Si", 0.875, 0.875, 0.3063], ["Si", 0.0, 0.0, 0.2626], ["Si", 0.25, 0.25, 0.2626], ["Si", 0.0, 0.5, 0.2626], ["Si", 0.25, 0.75, 0.2626], ["Si", 0.5, 0.0, 0.2626], ["Si", 0.75, 0.25, 0.2626], ["Si", 0.5, 0.5, 0.2626], ["Si", 0.75, 0.75, 0.2626], ["Si", 0.125, 0.375, 0.2188], ["Si", 0.375, 0.125, 0.2188], ["Si", 0.125, 0.875, 0.2188], ["Si", 0.375, 0.625, 0.2188], ["Si", 0.625, 0.375, 0.2188], ["Si", 0.875, 0.125, 0.2188], ["Si", 0.625, 0.875, 0.2188], ["Si", 0.875, 0.625, 0.2188], ["Si", 0.0, 0.25, 0.1751], ["Si", 0.25, 0.0, 0.1751], ["Si", 0.0, 0.75, 0.1751], ["Si", 0.25, 0.5, 0.1751], ["Si", 0.5, 0.25, 0.1751], ["Si", 0.75, 0.0, 0.1751], ["Si", 0.5, 0.75, 0.1751], ["Si", 0.75, 0.5, 0.1751], ["Si", 0.125, 0.125, 0.1313], ["Si", 0.375, 0.375, 0.1313], ["Si", 0.125, 0.625, 0.1313], ["Si", 0.375, 0.875, 0.1313], ["Si", 0.625, 0.125, 0.1313], ["Si", 0.875, 0.375, 0.1313], ["Si", 0.625, 0.625, 0.1313], ["Si", 0.875, 0.875, 0.1313], ["Si", 0.9952, 0.9994, 0.0865], ["Si", 0.2533, 0.2482, 0.0875], ["Si", 0.0012, 0.4962, 0.0878], ["Si", 0.2449, 0.7546, 0.0875], ["Si", 0.5018, 0.997, 0.0868], ["Si", 0.7515, 0.2507, 0.0862], ["Si", 0.502, 0.4965, 0.0874], ["Si", 0.7523, 0.7522, 0.0876], ["Si", 0.1298, 0.3741, 0.0438], ["Si", 0.3731, 0.1183, 0.0431], ["Si", 0.1103, 0.8689, 0.0416], ["Si", 0.3746, 0.6276, 0.0475], ["Si", 0.627, 0.3731, 0.0413], ["Si", 0.8769, 0.1279, 0.0406], ["Si", 0.6312, 0.876, 0.0417], ["Si", 0.8735, 0.621, 0.0458], ["Si", 0.0288, 0.2321, 0.9995], ["Si", 0.2194, 0.0151, 0.003], ["Si", 0.0123, 0.7111, 0.9976], ["Si", 0.2376, 0.5221, 0.0037], ["Si", 0.5186, 0.2242, 0.0014], ["Si", 0.7304, 0.0249, 0.9971], ["Si", 0.518, 0.7274, 0.0045], ["Si", 0.7315, 0.5261, 0.0003], ["Ta", 0.3985, 0.3905, 0.9157], ["Ta", 0.7989, 0.9594, 0.7276], ["O", 0.7762, 0.991, 0.9466], ["Ta", 0.9142, 0.9415, 0.5438], ["O", 0.506, 0.1757, 0.5435], ["O", 0.4534, 0.7623, 0.8763], ["O", 0.9364, 0.4798, 0.5894], ["O", 0.7781, 0.6526, 0.647], ["O", 0.2794, 0.1369, 0.6308], ["O", 0.1005, 0.217, 0.5789], ["O", 0.9955, 0.6854, 0.7732], ["O", 0.4708, 0.4708, 0.4745], ["O", 0.8106, 0.855, 0.7775], ["O", 0.5307, 0.2571, 0.7106], ["O", 0.2711, 0.4539, 0.8754], ["O", 0.6982, 0.6859, 0.9182], ["Ta", 0.0855, 0.1367, 0.7348], ["O", 0.8705, 0.7477, 0.4708], ["O", 0.5708, 0.4311, 0.5516], ["O", 0.177, 0.7664, 0.7109], ["La", 0.2456, 0.3385, 0.8096], ["O", 0.2388, 0.704, 0.9117], ["O", 0.0676, 0.8984, 0.803], ["O", 0.0399, 0.506, 0.9135], ["O", 0.5512, 0.5545, 0.6363], ["O", 0.2334, 0.9146, 0.869], ["O", 0.0142, 0.5294, 0.4856], ["O", 0.5258, 0.8048, 0.6417], ["O", 0.5222, 0.4791, 0.8978], ["O", 0.8938, 0.9393, 0.8602], ["Ta", 0.6177, 0.6797, 0.6681], ["O", 0.195, 0.0942, 0.7804], ["Ta", 0.1592, 0.6581, 0.7636], ["O", 0.9866, 0.2912, 0.9535], ["O", 0.1308, 0.0175, 0.6911], ["Ta", 0.5686, 0.0154, 0.5399], ["O", 0.8071, 0.5067, 0.9551], ["O", 0.4068, 0.9965, 0.8161], ["O", 0.1842, 0.718, 0.4765], ["O", 0.1851, 0.5191, 0.7277], ["O", 0.3603, 0.6116, 0.5811], ["Ta", 0.0866, 0.8494, 0.6704], ["O", 0.7304, 0.0547, 0.6801], ["O", 0.1714, 0.4361, 0.6366], ["O", 0.8474, 0.4605, 0.8746], ["O", 0.9275, 0.8807, 0.6923], ["O", 0.6426, 0.6315, 0.4528], ["O", 0.2594, 0.9416, 0.9595], ["La", 0.2692, 0.7967, 0.5609], ["O", 0.0824, 0.872, 0.5248], ["O", 0.4528, 0.7843, 0.9615], ["O", 0.6402, 0.1351, 0.8635], ["O", 0.9637, 0.0189, 0.5957], ["O", 0.942, 0.0257, 0.4897], ["O", 0.5967, 0.0315, 0.6053], ["Ta", 0.5636, 0.5253, 0.775], ["O", 0.6575, 0.9036, 0.8657], ["O", 0.3065, 0.4732, 0.9603], ["Ta", 0.1066, 0.1098, 0.6226], ["O", 0.8606, 0.185, 0.8873], ["Ta", 0.1184, 0.3932, 0.6897], ["O", 0.6686, 0.3845, 0.7764], ["O", 0.1302, 0.6202, 0.9902], ["O", 0.5505, 0.0137, 0.4786], ["O", 0.451, 0.9004, 0.5502], ["O", 0.1104, 0.6354, 0.5531], ["O", 0.6357, 0.2739, 0.4774], ["O", 0.6762, 0.8412, 0.701], ["O", 0.0732, 0.3046, 0.7493], ["O", 0.9589, 0.4714, 0.6838], ["O", 0.2782, 0.7746, 0.7877], ["O", 0.1659, 0.918, 0.6197], ["O", 0.4721, 0.2132, 0.7989], ["O", 0.6921, 0.0796, 0.7624], ["Ta", 0.5895, 0.9688, 0.6589], ["O", 0.0191, 0.6955, 0.863], ["Ta", 0.9531, 0.3336, 0.895], ["O", 0.0545, 0.2214, 0.6703], ["O", 0.5953, 0.6408, 0.8161], ["Ta", 0.2412, 0.931, 0.8112], ["Ta", 0.0199, 0.7064, 0.508], ["O", 0.4099, 0.4711, 0.7813], ["Ta", 0.7745, 0.0328, 0.8879], ["O", 0.1289, 0.1259, 0.9864], ["La", 0.1303, 0.422, 0.554], ["Ta", 0.9301, 0.5742, 0.6361], ["Ta", 0.4506, 0.4713, 0.5909], ["Ta", 0.1555, 0.5891, 0.8797], ["O", 0.1717, 0.5614, 0.8156], ["O", 0.1326, 0.135, 0.4561], ["O", 0.6222, 0.1238, 0.9862], ["Ta", 0.4822, 0.3226, 0.5084], ["O", 0.6143, 0.618, 0.9923], ["O", 0.5758, 0.6086, 0.7224], ["O", 0.3686, 0.8708, 0.454], ["O", 0.3453, 0.3753, 0.5519], ["O", 0.9446, 0.721, 0.9498], ["O", 0.8582, 0.3738, 0.4547], ["Ta", 0.3896, 0.213, 0.6696], ["Ta", 0.6019, 0.2251, 0.7625], ["O", 0.4359, 0.3396, 0.6342], ["O", 0.3748, 0.2433, 0.874], ["Ta", 0.9274, 0.8033, 0.8199], ["O", 0.933, 0.0735, 0.7452], ["O", 0.0449, 0.7011, 0.6381], ["Ta", 0.6208, 0.738, 0.8683], ["O", 0.465, 0.2752, 0.9561], ["O", 0.4553, 0.0468, 0.6833], ["O", 0.0727, 0.3065, 0.8557], ["O", 0.8043, 0.7, 0.8505], ["O", 0.4416, 0.0006, 0.9039], ["Ta", 0.8627, 0.6148, 0.9077], ["O", 0.2682, 0.2726, 0.7061], ["Ta", 0.4716, 0.1053, 0.8583], ["O", 0.3393, 0.2598, 0.4767], ["O", 0.8997, 0.7703, 0.5528], ["O", 0.7416, 0.971, 0.5403], ["Ta", 0.3472, 0.849, 0.9181]]}, "definitions": "The barrier for holes is the channel's valence edge less the insulator's, and that for electrons is the insulator's conduction edge less the channel's. By our own rule, the glass's valence edge passes over one filled level for every 20 anions, which in oxides usually puts it 0.2 to 0.7 eV under the highest, and with nitrogen can put it further. Its conduction edge passes over up to as many empty levels that are spread over fewer than ten atoms.", "run_times": ["r²SCAN and HSE06 on the channel's crystal in our DFT code (8 atoms): 26 s on 16 vCPUs (Intel Xeon).", "melt, quench and vibrations of the glass with PET-MAD, 6 runs (102 atoms): 1,970 to 2,643 s each on 4 vCPUs (AMD EPYC).", "r²SCAN relaxation of the glass in our DFT code, 6 runs (102 atoms): 142 to 890 s each on 16 vCPUs (AMD EPYC, Intel Xeon).", "levels of the glass in our DFT code, once with HSE06 and twice with dielectric-dependent PBE0, 6 runs (102 atoms): 246 to 553 s each on 16 vCPUs (AMD EPYC).", "melt and quench of the insulator on the channel with PET-MAD, 10 runs (206 atoms): 891 to 1,404 s each on 16 vCPUs (AMD EPYC).", "r²SCAN relaxation of the stack in our DFT code, 10 runs (206 atoms): 92 to 307 s each on 16 vCPUs (AMD EPYC, Intel Xeon)."]}